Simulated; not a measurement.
{"material": "amorphous Al₀.₇B₀.₃O₁.₅ on 4H-SiC", "family": "amorphous insulators on GaN and silicon carbide", "design": {"channel": "4H-SiC", "host": "Al", "guest": "B", "share": 0.3, "nitrogen": 0}, "what": "one periodic stack of amorphous Al₀.₇B₀.₃O₁.₅ and 4H-SiC(0001), with two interfaces", "formula": "Al32B14C120H24O81Si120", "method": "Quenched from the melt with the learned potential PET-MAD, and partly relaxed in r²SCAN with the channel's inner planes held. The barriers use this stack's line-up, HSE06 edges for the channel, and dielectric-dependent PBE0 edges for the vibrating glass. The channel is two mirrored halves, whose backs are capped with hydrogen and face each other across a gap.", "check_against_measurements": {"summary": "Barriers for holes were compared with 18 photoemission values from three groups, mostly of simple oxides on GaN. A change of insulator within one group's values was 0.63 eV off, against 1.03 eV for predicting no change, but among the metal oxides alone it was hardly better than predicting no change. Barriers for electrons failed the same check (1.6 eV off, no better than no change), and oxynitrides, the interface's own dipole and the other properties are unchecked.", "properties": {"barrier for holes": {"bar": "missed, with an error in a change of 0.63 eV, where 0.5 was allowed and predicting no change gives 1.03", "least_change_taken_as_resolved": "0.65 eV"}}, "failed": {"barrier for electrons": "an error in a change of 1.63 eV, against a bar of 0.50 and 1.60 for predicting no change"}}, "known_limit": "Against 12 measured cases on GaN and SiC, ten of this method's conduction edges were within about 0.8 eV, as often high as low. MgO's was about 3 eV too low, and that of an oxide of Al and Ti 1.5 eV too high. So a change in the barrier for electrons between insulators was no better than predicting none.", "caveats": ["By our own rule, a cell is partly crystallised if its cations' strongest Bragg peak is over half a perfect crystal's. Glassy ones have 0.15 to 0.4 of it, and some lie between.", "The hybrid's gaps of these glasses can miss those of real films by about 2 eV either way. Silica's is 9.9 eV against a measured 8.9 (Afanas'ev and Stesmans, 2000), and MgO's barriers on GaN are 2.3 eV for holes and 0.1 for electrons, against a measured 1.2 and 2.8 (Supardan and colleagues, 2019)."], "against_photoemission": "This very pair wasn't compared. In the check's Al₂O₃ on 4H-SiC, the insulator's conduction edge over the channel's valence edge is 0.82 eV below one group's measured value, and the barrier for holes is 0.71 eV above one group's measured value. This design may miss by another amount.", "quench_ps": 13.8, "partly_crystallised": false, "strongest_bragg_peak_of_the_cations": 0.217, "barriers_ev": {"electrons": 1.299, "holes": 3.725}, "r2scan_gap_at_one_k_point_ev": 1.644, "largest_force_left_ev_angstrom": 0.444, "structure_from_learned_potential": {"lattice_angstrom": [[9.228, 5.328, 0.0], [-9.228, 5.328, 0.0], [0.0, 0.0, 46.163]], "sites_fractional": [["Si", 0.9958, 0.5037, 0.591], ["Si", 0.1667, 0.84, 0.5922], ["Si", 0.0016, 0.0036, 0.5938], ["Si", 0.1645, 0.3332, 0.5915], ["Si", 0.3274, 0.6645, 0.5922], ["Si", 0.3314, 0.1673, 0.5947], ["Si", 0.5002, 0.5051, 0.5926], ["Si", 0.668, 0.8338, 0.5942], ["Si", 0.4955, 0.9954, 0.5959], ["Si", 0.6717, 0.3399, 0.5965], ["Si", 0.8291, 0.6681, 0.5919], ["Si", 0.8344, 0.1677, 0.5944], ["C", 0.1657, 0.6717, 0.5792], ["C", 0.3344, 0.0031, 0.5801], ["C", 0.1662, 0.168, 0.5794], ["C", 0.3312, 0.4998, 0.5793], ["C", 0.4984, 0.8314, 0.5809], ["C", 0.5005, 0.3355, 0.5822], ["C", 0.6646, 0.6682, 0.5787], ["C", 0.834, 0.0011, 0.5804], ["C", 0.6648, 0.1669, 0.5827], ["C", 0.8304, 0.5021, 0.5786], ["C", 0.9987, 0.8365, 0.5801], ["C", 0.9991, 0.3361, 0.5796], ["Si", 0.1668, 0.6681, 0.5385], ["Si", 0.334, 0.0008, 0.5393], ["Si", 0.1665, 0.1666, 0.5388], ["Si", 0.3332, 0.4999, 0.5385], ["Si", 0.5, 0.8333, 0.5396], ["Si", 0.5005, 0.3335, 0.54], ["Si", 0.6661, 0.6668, 0.5385], ["Si", 0.8334, 0.0001, 0.5394], ["Si", 0.666, 0.1667, 0.5404], ["Si", 0.8321, 0.4997, 0.5386], ["Si", 0.9997, 0.8342, 0.5389], ["Si", 0.9994, 0.3333, 0.5388], ["C", 0.1667, 0.5, 0.5256], ["C", 0.3333, 0.8333, 0.5256], ["C", 0.1667, 1.0, 0.5256], ["C", 0.3333, 0.3333, 0.5256], ["C", 0.5, 0.6667, 0.5256], ["C", 0.5, 0.1667, 0.5256], ["C", 0.6667, 0.5, 0.5256], ["C", 0.8333, 0.8333, 0.5256], ["C", 0.6667, 1.0, 0.5256], ["C", 0.8333, 0.3333, 0.5256], ["C", 0.0, 0.6667, 0.5256], ["C", 0.0, 0.1667, 0.5256], ["Si", 0.1667, 0.5, 0.4846], ["Si", 0.3333, 0.8333, 0.4846], ["Si", 0.1667, 1.0, 0.4846], ["Si", 0.3333, 0.3333, 0.4846], ["Si", 0.5, 0.6667, 0.4846], ["Si", 0.5, 0.1667, 0.4846], ["Si", 0.6667, 0.5, 0.4846], ["Si", 0.8333, 0.8333, 0.4846], ["Si", 0.6667, 1.0, 0.4846], ["Si", 0.8333, 0.3333, 0.4846], ["Si", 0.0, 0.6667, 0.4846], ["Si", 0.0, 0.1667, 0.4846], ["C", 0.1667, 0.6667, 0.4709], ["C", 0.3333, 0.0, 0.4709], ["C", 0.1667, 0.1667, 0.4709], ["C", 0.3333, 0.5, 0.4709], ["C", 0.5, 0.8333, 0.4709], ["C", 0.5, 0.3333, 0.4709], ["C", 0.6667, 0.6667, 0.4709], ["C", 0.8333, 0.0, 0.4709], ["C", 0.6667, 0.1667, 0.4709], ["C", 0.8333, 0.5, 0.4709], ["C", 0.0, 0.8333, 0.4709], ["C", 0.0, 0.3333, 0.4709], ["Si", 0.1667, 0.6667, 0.43], ["Si", 0.3333, 0.0, 0.43], ["Si", 0.1667, 0.1667, 0.43], ["Si", 0.3333, 0.5, 0.43], ["Si", 0.5, 0.8333, 0.43], ["Si", 0.5, 0.3333, 0.43], ["Si", 0.6667, 0.6667, 0.43], ["Si", 0.8333, 0.0, 0.43], ["Si", 0.6667, 0.1667, 0.43], ["Si", 0.8333, 0.5, 0.43], ["Si", 0.0, 0.8333, 0.43], ["Si", 0.0, 0.3333, 0.43], ["C", 1.0, 0.5, 0.4165], ["C", 0.1667, 0.8333, 0.4165], ["C", 0.0, 0.0, 0.4165], ["C", 0.1667, 0.3333, 0.4165], ["C", 0.3333, 0.6667, 0.4165], ["C", 0.3333, 0.1667, 0.4165], ["C", 0.5, 0.5, 0.4165], ["C", 0.6667, 0.8333, 0.4165], ["C", 0.5, 1.0, 0.4165], ["C", 0.6667, 0.3333, 0.4165], ["C", 0.8333, 0.6667, 0.4165], ["C", 0.8333, 0.1667, 0.4165], ["Si", 1.0, 0.5, 0.3755], ["Si", 0.1667, 0.8333, 0.3755], ["Si", 0.0, 0.0, 0.3755], ["Si", 0.1667, 0.3333, 0.3755], ["Si", 0.3333, 0.6667, 0.3755], ["Si", 0.3333, 0.1667, 0.3755], ["Si", 0.5, 0.5, 0.3755], ["Si", 0.6667, 0.8333, 0.3755], ["Si", 0.5, 1.0, 0.3755], ["Si", 0.6667, 0.3333, 0.3755], ["Si", 0.8333, 0.6667, 0.3755], ["Si", 0.8333, 0.1667, 0.3755], ["C", 0.1667, 0.6667, 0.3618], ["C", 0.3333, 0.0, 0.3618], ["C", 0.1667, 0.1667, 0.3618], ["C", 0.3333, 0.5, 0.3618], ["C", 0.5, 0.8333, 0.3618], ["C", 0.5, 0.3333, 0.3618], ["C", 0.6667, 0.6667, 0.3618], ["C", 0.8333, 0.0, 0.3618], ["C", 0.6667, 0.1667, 0.3618], ["C", 0.8333, 0.5, 0.3618], ["C", 0.0, 0.8333, 0.3618], ["C", 0.0, 0.3333, 0.3618], ["H", 0.1667, 0.6667, 0.3386], ["H", 0.3333, 0.0, 0.3386], ["H", 0.1667, 0.1667, 0.3386], ["H", 0.3333, 0.5, 0.3386], ["H", 0.5, 0.8333, 0.3386], ["H", 0.5, 0.3333, 0.3386], ["H", 0.6667, 0.6667, 0.3386], ["H", 0.8333, 0.0, 0.3386], ["H", 0.6667, 0.1667, 0.3386], ["H", 0.8333, 0.5, 0.3386], ["H", 0.0, 0.8333, 0.3386], ["H", 0.0, 0.3333, 0.3386], ["Si", 0.001, 0.5068, 0.9982], ["Si", 0.1707, 0.84, 0.0007], ["Si", 1.0, 0.0058, 0.9997], ["Si", 0.1705, 0.3342, 0.9994], ["Si", 0.3373, 0.6713, 0.9994], ["Si", 0.3296, 0.1655, 0.0015], ["Si", 0.5015, 0.5062, 0.0006], ["Si", 0.6742, 0.8421, 0.9999], ["Si", 0.5036, 0.0024, 0.9992], ["Si", 0.6655, 0.3391, 0.9976], ["Si", 0.8327, 0.6683, 0.998], ["Si", 0.8384, 0.1759, 0.9988], ["C", 0.17, 0.672, 0.0125], ["C", 0.3372, 0.0036, 0.0142], ["C", 0.1667, 0.1681, 0.0148], ["C", 0.3344, 0.5041, 0.0132], ["C", 0.5036, 0.8364, 0.0134], ["C", 0.4977, 0.3356, 0.0128], ["C", 0.6693, 0.6718, 0.0135], ["C", 0.8362, 0.0076, 0.0139], ["C", 0.668, 0.1723, 0.012], ["C", 0.8332, 0.5027, 0.0129], ["C", 1.0, 0.8359, 0.0123], ["C", 0.0055, 0.3412, 0.0127], ["Si", 0.1671, 0.6673, 0.0541], ["Si", 0.3342, 0.0006, 0.0548], ["Si", 0.1663, 0.1668, 0.0549], ["Si", 0.3333, 0.5007, 0.0543], ["Si", 0.5008, 0.8338, 0.0543], ["Si", 0.4998, 0.3336, 0.0542], ["Si", 0.6675, 0.6677, 0.0543], ["Si", 0.8339, 0.0015, 0.0544], ["Si", 0.6671, 0.1681, 0.0536], ["Si", 0.8332, 0.5001, 0.0537], ["Si", 0.9994, 0.8333, 0.0539], ["Si", 0.0008, 0.3348, 0.0538], ["C", 0.1667, 0.5, 0.0681], ["C", 0.3333, 0.8333, 0.0681], ["C", 0.1667, 1.0, 0.0681], ["C", 0.3333, 0.3333, 0.0681], ["C", 0.5, 0.6667, 0.0681], ["C", 0.5, 0.1667, 0.0681], ["C", 0.6667, 0.5, 0.0681], ["C", 0.8333, 0.8333, 0.0681], ["C", 0.6667, 1.0, 0.0681], ["C", 0.8333, 0.3333, 0.0681], ["C", 0.0, 0.6667, 0.0681], ["C", 0.0, 0.1667, 0.0681], ["Si", 0.1667, 0.5, 0.1091], ["Si", 0.3333, 0.8333, 0.1091], ["Si", 0.1667, 1.0, 0.1091], ["Si", 0.3333, 0.3333, 0.1091], ["Si", 0.5, 0.6667, 0.1091], ["Si", 0.5, 0.1667, 0.1091], ["Si", 0.6667, 0.5, 0.1091], ["Si", 0.8333, 0.8333, 0.1091], ["Si", 0.6667, 1.0, 0.1091], ["Si", 0.8333, 0.3333, 0.1091], ["Si", 0.0, 0.6667, 0.1091], ["Si", 0.0, 0.1667, 0.1091], ["C", 0.1667, 0.6667, 0.1227], ["C", 0.3333, 0.0, 0.1227], ["C", 0.1667, 0.1667, 0.1227], ["C", 0.3333, 0.5, 0.1227], ["C", 0.5, 0.8333, 0.1227], ["C", 0.5, 0.3333, 0.1227], ["C", 0.6667, 0.6667, 0.1227], ["C", 0.8333, 0.0, 0.1227], ["C", 0.6667, 0.1667, 0.1227], ["C", 0.8333, 0.5, 0.1227], ["C", 0.0, 0.8333, 0.1227], ["C", 0.0, 0.3333, 0.1227], ["Si", 0.1667, 0.6667, 0.1636], ["Si", 0.3333, 0.0, 0.1636], ["Si", 0.1667, 0.1667, 0.1636], ["Si", 0.3333, 0.5, 0.1636], ["Si", 0.5, 0.8333, 0.1636], ["Si", 0.5, 0.3333, 0.1636], ["Si", 0.6667, 0.6667, 0.1636], ["Si", 0.8333, 0.0, 0.1636], ["Si", 0.6667, 0.1667, 0.1636], ["Si", 0.8333, 0.5, 0.1636], ["Si", 0.0, 0.8333, 0.1636], ["Si", 0.0, 0.3333, 0.1636], ["C", 1.0, 0.5, 0.1771], ["C", 0.1667, 0.8333, 0.1771], ["C", 0.0, 0.0, 0.1771], ["C", 0.1667, 0.3333, 0.1771], ["C", 0.3333, 0.6667, 0.1771], ["C", 0.3333, 0.1667, 0.1771], ["C", 0.5, 0.5, 0.1771], ["C", 0.6667, 0.8333, 0.1771], ["C", 0.5, 1.0, 0.1771], ["C", 0.6667, 0.3333, 0.1771], ["C", 0.8333, 0.6667, 0.1771], ["C", 0.8333, 0.1667, 0.1771], ["Si", 1.0, 0.5, 0.2182], ["Si", 0.1667, 0.8333, 0.2182], ["Si", 0.0, 0.0, 0.2182], ["Si", 0.1667, 0.3333, 0.2182], ["Si", 0.3333, 0.6667, 0.2182], ["Si", 0.3333, 0.1667, 0.2182], ["Si", 0.5, 0.5, 0.2182], ["Si", 0.6667, 0.8333, 0.2182], ["Si", 0.5, 1.0, 0.2182], ["Si", 0.6667, 0.3333, 0.2182], ["Si", 0.8333, 0.6667, 0.2182], ["Si", 0.8333, 0.1667, 0.2182], ["C", 0.1667, 0.6667, 0.2318], ["C", 0.3333, 0.0, 0.2318], ["C", 0.1667, 0.1667, 0.2318], ["C", 0.3333, 0.5, 0.2318], ["C", 0.5, 0.8333, 0.2318], ["C", 0.5, 0.3333, 0.2318], ["C", 0.6667, 0.6667, 0.2318], ["C", 0.8333, 0.0, 0.2318], ["C", 0.6667, 0.1667, 0.2318], ["C", 0.8333, 0.5, 0.2318], ["C", 0.0, 0.8333, 0.2318], ["C", 0.0, 0.3333, 0.2318], ["H", 0.1667, 0.6667, 0.255], ["H", 0.3333, 0.0, 0.255], ["H", 0.1667, 0.1667, 0.255], ["H", 0.3333, 0.5, 0.255], ["H", 0.5, 0.8333, 0.255], ["H", 0.5, 0.3333, 0.255], ["H", 0.6667, 0.6667, 0.255], ["H", 0.8333, 0.0, 0.255], ["H", 0.6667, 0.1667, 0.255], ["H", 0.8333, 0.5, 0.255], ["H", 0.0, 0.8333, 0.255], ["H", 0.0, 0.3333, 0.255], ["B", 0.5719, 0.5595, 0.8865], ["O", 0.9927, 0.633, 0.6712], ["O", 0.074, 0.7869, 0.7763], ["O", 0.5015, 0.5913, 0.8654], ["O", 0.1069, 0.4856, 0.7657], ["O", 0.5769, 0.2368, 0.8086], ["B", 0.359, 0.0712, 0.7046], ["Al", 0.4234, 0.9163, 0.6661], ["O", 0.676, 0.7923, 0.8254], ["Al", 0.3296, 0.5655, 0.8501], ["Al", 0.1105, 0.6254, 0.6974], ["O", 0.332, 0.9524, 0.8241], ["O", 0.7336, 0.7323, 0.7703], ["B", 0.4336, 0.6168, 0.6961], ["O", 0.1795, 0.0051, 0.9249], ["O", 0.16, 0.7202, 0.8415], ["O", 0.0849, 0.4549, 0.6892], ["Al", 0.1023, 0.1064, 0.7756], ["Al", 0.9017, 0.7518, 0.7911], ["O", 0.8496, 0.1935, 0.9644], ["Al", 0.4, 0.1161, 0.8011], ["O", 0.02, 0.2044, 0.6821], ["Al", 0.6674, 0.5115, 0.9447], ["Al", 0.4386, 0.5939, 0.9383], ["Al", 0.3727, 0.3947, 0.7993], ["B", 0.5632, 0.8106, 0.8202], ["O", 0.3447, 0.8746, 0.9111], ["B", 0.6372, 0.8799, 0.691], ["O", 0.0653, 0.6728, 0.9037], ["O", 0.0511, 0.0457, 0.7338], ["O", 0.0258, 0.0232, 0.6303], ["Al", 0.8291, 0.5318, 0.6501], ["O", 0.7981, 0.0439, 0.7561], ["O", 0.297, 0.134, 0.9649], ["O", 0.762, 0.0043, 0.9204], ["Al", 0.6535, 0.6743, 0.6498], ["O", 0.9933, 0.5262, 0.626], ["Al", 0.8914, 0.1821, 0.9292], ["O", 0.4737, 0.9657, 0.6303], ["O", 0.3075, 0.7425, 0.7709], ["O", 0.8493, 0.5349, 0.78], ["O", 0.7351, 0.4415, 0.7098], ["O", 0.6765, 0.8228, 0.6289], ["O", 0.4952, 0.9867, 0.9643], ["O", 0.8891, 0.2752, 0.78], ["O", 0.233, 0.9827, 0.7236], ["O", 0.2829, 0.4384, 0.8237], ["B", 0.7875, 0.1737, 0.761], ["Al", 0.2335, 0.8561, 0.7537], ["Al", 0.4161, 0.8415, 0.9404], ["O", 0.2857, 0.1908, 0.7916], ["B", 0.0327, 0.3373, 0.7728], ["O", 0.264, 0.7443, 0.6744], ["B", 0.7825, 0.5076, 0.8842], ["O", 0.6087, 0.5756, 0.7181], ["Al", 0.3182, 0.4909, 0.6446], ["O", 0.6879, 0.1933, 0.7482], ["O", 0.1875, 0.321, 0.9648], ["O", 0.5607, 0.7289, 0.6805], ["O", 0.0047, 0.5283, 0.9635], ["O", 0.9529, 0.2632, 0.7237], ["O", 0.1913, 0.9293, 0.8666], ["O", 0.1625, 0.8418, 0.629], ["O", 0.6954, 0.8579, 0.9648], ["Al", 0.6708, 0.626, 0.8365], ["O", 0.4229, 0.7449, 0.8294], ["O", 0.1888, 0.8659, 0.9647], ["Al", 0.3045, 0.5903, 0.7553], ["O", 0.3836, 0.9968, 0.7726], ["O", 0.8123, 0.6649, 0.6272], ["O", 0.8627, 0.1708, 0.6289], ["O", 0.2879, 0.6299, 0.6278], ["Al", 0.6248, 0.3011, 0.7338], ["O", 0.7819, 0.4983, 0.9141], ["B", 0.0224, 0.3172, 0.6982], ["O", 0.5107, 0.5183, 0.9647], ["B", 0.6757, 0.89, 0.9368], ["O", 0.3419, 0.0228, 0.6762], ["O", 0.1608, 0.5, 0.8696], ["O", 0.1685, 0.3318, 0.6286], ["B", 0.2244, 0.9949, 0.9521], ["O", 0.5908, 0.9056, 0.7967], ["O", 0.5635, 0.9512, 0.6892], ["Al", 0.1882, 0.005, 0.6515], ["O", 0.0635, 0.2067, 0.9145], ["O", 0.5686, 0.5533, 0.9153], ["O", 0.7006, 0.3714, 0.6308], ["O", 0.1112, 0.2712, 0.7726], ["O", 0.6545, 0.3581, 0.9629], ["O", 0.4913, 0.5298, 0.6286], ["Al", 0.06, 0.594, 0.8685], ["O", 0.9501, 0.9541, 0.7905], ["Al", 0.1398, 0.6732, 0.6446], ["Al", 0.131, 0.3932, 0.9033], ["B", 0.1173, 0.0039, 0.7129], ["O", 0.6792, 0.5408, 0.8718], ["O", 0.3817, 0.6449, 0.7207], ["O", 0.7748, 0.9337, 0.6996], ["B", 0.2238, 0.8665, 0.8452], ["O", 0.9573, 0.3672, 0.9141], ["O", 0.815, 0.6566, 0.9629], ["O", 0.4116, 0.5181, 0.7684], ["Al", 0.9003, 0.0769, 0.7207], ["O", 0.3589, 0.4946, 0.6802], ["O", 0.4685, 0.187, 0.7147], ["O", 0.3499, 0.6754, 0.9633], ["O", 0.8445, 0.6845, 0.825], ["O", 0.3111, 0.1497, 0.6294], ["O", 0.093, 0.9957, 0.6844], ["Al", 0.7606, 0.9043, 0.7839], ["O", 0.7064, 0.5718, 0.6726], ["O", 0.5637, 0.4827, 0.8112], ["O", 0.5843, 0.3953, 0.7608], ["O", 0.8706, 0.4924, 0.8661], ["O", 0.0081, 0.0211, 0.9647], ["O", 0.5402, 0.7852, 0.9256], ["Al", 0.6724, 0.4097, 0.7951], ["Al", 0.0208, 0.5982, 0.7659], ["Al", 0.9543, 0.5229, 0.9282], ["O", 0.1132, 0.6868, 0.732], ["Al", 0.1894, 0.871, 0.9021], ["O", 0.3009, 0.4973, 0.915], ["Al", 0.0069, 0.1706, 0.6456], ["Al", 0.4005, 0.8676, 0.7989], ["B", 0.683, 0.5296, 0.7016], ["Al", 0.1424, 0.1623, 0.9441], ["Al", 0.5905, 0.5651, 0.7555]]}, "structure_after_r2scan": {"lattice_angstrom": [[9.228, 5.328, 0.0], [-9.228, 5.328, 0.0], [0.0, 0.0, 46.163]], "sites_fractional": [["Si", 0.9951, 0.4991, 0.5909], ["Si", 0.1661, 0.8351, 0.5924], ["Si", 0.001, 0.9994, 0.5939], ["Si", 0.1639, 0.3296, 0.5918], ["Si", 0.3277, 0.6607, 0.5922], ["Si", 0.3305, 0.1624, 0.5954], ["Si", 0.4994, 0.5001, 0.5925], ["Si", 0.6678, 0.8296, 0.5947], ["Si", 0.495, 0.9909, 0.5961], ["Si", 0.6706, 0.3346, 0.5963], ["Si", 0.8293, 0.6638, 0.5921], ["Si", 0.8335, 0.164, 0.5947], ["C", 0.1655, 0.6677, 0.5793], ["C", 0.3337, 0.9991, 0.5805], ["C", 0.1662, 0.1648, 0.5798], ["C", 0.3309, 0.4963, 0.5794], ["C", 0.4986, 0.828, 0.5811], ["C", 0.4993, 0.3309, 0.5823], ["C", 0.6647, 0.6645, 0.579], ["C", 0.833, 0.9974, 0.5806], ["C", 0.6639, 0.1626, 0.5828], ["C", 0.83, 0.4984, 0.5786], ["C", 0.9984, 0.8324, 0.5804], ["C", 0.9986, 0.3325, 0.5797], ["Si", 0.1668, 0.6677, 0.5385], ["Si", 0.3339, 0.0002, 0.5394], ["Si", 0.1666, 0.1662, 0.539], ["Si", 0.333, 0.4993, 0.5385], ["Si", 0.5, 0.8326, 0.5396], ["Si", 0.5001, 0.3325, 0.54], ["Si", 0.6662, 0.6662, 0.5387], ["Si", 0.8331, 0.9993, 0.5395], ["Si", 0.6658, 0.1658, 0.5404], ["Si", 0.832, 0.4993, 0.5386], ["Si", 0.9996, 0.8336, 0.539], ["Si", 0.9993, 0.3327, 0.5388], ["C", 0.1667, 0.5, 0.5256], ["C", 0.3333, 0.8333, 0.5256], ["C", 0.1667, 1.0, 0.5256], ["C", 0.3333, 0.3333, 0.5256], ["C", 0.5, 0.6667, 0.5256], ["C", 0.5, 0.1667, 0.5256], ["C", 0.6667, 0.5, 0.5256], ["C", 0.8333, 0.8333, 0.5256], ["C", 0.6667, 1.0, 0.5256], ["C", 0.8333, 0.3333, 0.5256], ["C", 0.0, 0.6667, 0.5256], ["C", 0.0, 0.1667, 0.5256], ["Si", 0.1667, 0.5, 0.4846], ["Si", 0.3333, 0.8333, 0.4846], ["Si", 0.1667, 1.0, 0.4846], ["Si", 0.3333, 0.3333, 0.4846], ["Si", 0.5, 0.6667, 0.4846], ["Si", 0.5, 0.1667, 0.4846], ["Si", 0.6667, 0.5, 0.4846], ["Si", 0.8333, 0.8333, 0.4846], ["Si", 0.6667, 1.0, 0.4846], ["Si", 0.8333, 0.3333, 0.4846], ["Si", 0.0, 0.6667, 0.4846], ["Si", 0.0, 0.1667, 0.4846], ["C", 0.1667, 0.6667, 0.4709], ["C", 0.3333, 0.0, 0.4709], ["C", 0.1667, 0.1667, 0.4709], ["C", 0.3333, 0.5, 0.4709], ["C", 0.5, 0.8333, 0.4709], ["C", 0.5, 0.3333, 0.4709], ["C", 0.6667, 0.6667, 0.4709], ["C", 0.8333, 0.0, 0.4709], ["C", 0.6667, 0.1667, 0.4709], ["C", 0.8333, 0.5, 0.4709], ["C", 0.0, 0.8333, 0.4709], ["C", 0.0, 0.3333, 0.4709], ["Si", 0.1667, 0.6667, 0.43], ["Si", 0.3333, 0.0, 0.43], ["Si", 0.1667, 0.1667, 0.43], ["Si", 0.3333, 0.5, 0.43], ["Si", 0.5, 0.8333, 0.43], ["Si", 0.5, 0.3333, 0.43], ["Si", 0.6667, 0.6667, 0.43], ["Si", 0.8333, 0.0, 0.43], ["Si", 0.6667, 0.1667, 0.43], ["Si", 0.8333, 0.5, 0.43], ["Si", 0.0, 0.8333, 0.43], ["Si", 0.0, 0.3333, 0.43], ["C", 1.0, 0.5, 0.4165], ["C", 0.1667, 0.8333, 0.4165], ["C", 0.0, 0.0, 0.4165], ["C", 0.1667, 0.3333, 0.4165], ["C", 0.3333, 0.6667, 0.4165], ["C", 0.3333, 0.1667, 0.4165], ["C", 0.5, 0.5, 0.4165], ["C", 0.6667, 0.8333, 0.4165], ["C", 0.5, 1.0, 0.4165], ["C", 0.6667, 0.3333, 0.4165], ["C", 0.8333, 0.6667, 0.4165], ["C", 0.8333, 0.1667, 0.4165], ["Si", 1.0, 0.5, 0.3755], ["Si", 0.1667, 0.8333, 0.3755], ["Si", 0.0, 0.0, 0.3755], ["Si", 0.1667, 0.3333, 0.3755], ["Si", 0.3333, 0.6667, 0.3755], ["Si", 0.3333, 0.1667, 0.3755], ["Si", 0.5, 0.5, 0.3755], ["Si", 0.6667, 0.8333, 0.3755], ["Si", 0.5, 1.0, 0.3755], ["Si", 0.6667, 0.3333, 0.3755], ["Si", 0.8333, 0.6667, 0.3755], ["Si", 0.8333, 0.1667, 0.3755], ["C", 0.1667, 0.6667, 0.3618], ["C", 0.3333, 0.0, 0.3618], ["C", 0.1667, 0.1667, 0.3618], ["C", 0.3333, 0.5, 0.3618], ["C", 0.5, 0.8333, 0.3618], ["C", 0.5, 0.3333, 0.3618], ["C", 0.6667, 0.6667, 0.3618], ["C", 0.8333, 0.0, 0.3618], ["C", 0.6667, 0.1667, 0.3618], ["C", 0.8333, 0.5, 0.3618], ["C", 0.0, 0.8333, 0.3618], ["C", 0.0, 0.3333, 0.3618], ["H", 0.1667, 0.6667, 0.3386], ["H", 0.3333, 0.0, 0.3386], ["H", 0.1667, 0.1667, 0.3386], ["H", 0.3333, 0.5, 0.3386], ["H", 0.5, 0.8333, 0.3386], ["H", 0.5, 0.3333, 0.3386], ["H", 0.6667, 0.6667, 0.3386], ["H", 0.8333, 0.0, 0.3386], ["H", 0.6667, 0.1667, 0.3386], ["H", 0.8333, 0.5, 0.3386], ["H", 0.0, 0.8333, 0.3386], ["H", 0.0, 0.3333, 0.3386], ["Si", 0.9999, 0.5037, 0.9989], ["Si", 0.1695, 0.837, 0.0012], ["Si", 0.9984, 0.0022, 0.0003], ["Si", 0.1691, 0.3317, 0.0001], ["Si", 0.3363, 0.6683, 0.0001], ["Si", 0.3287, 0.1629, 0.0018], ["Si", 0.5005, 0.5035, 0.0011], ["Si", 0.6727, 0.8388, 0.0004], ["Si", 0.5025, 0.9994, 0.9995], ["Si", 0.6646, 0.3358, 0.9983], ["Si", 0.8314, 0.6651, 0.9984], ["Si", 0.8366, 0.1724, 0.9995], ["C", 0.1692, 0.6695, 0.0128], ["C", 0.3366, 0.0015, 0.0142], ["C", 0.1659, 0.1656, 0.015], ["C", 0.3335, 0.5015, 0.0135], ["C", 0.5027, 0.8339, 0.0136], ["C", 0.4967, 0.3329, 0.0129], ["C", 0.6686, 0.6694, 0.0137], ["C", 0.835, 0.0046, 0.0141], ["C", 0.6668, 0.1694, 0.0123], ["C", 0.8325, 0.5002, 0.0131], ["C", 0.999, 0.833, 0.0125], ["C", 0.0041, 0.3382, 0.0129], ["Si", 0.167, 0.667, 0.0542], ["Si", 0.3342, 0.0004, 0.0548], ["Si", 0.1662, 0.1663, 0.055], ["Si", 0.3332, 0.5003, 0.0545], ["Si", 0.5007, 0.8334, 0.0544], ["Si", 0.4993, 0.3329, 0.0543], ["Si", 0.6673, 0.6674, 0.0544], ["Si", 0.8336, 0.001, 0.0545], ["Si", 0.6667, 0.1674, 0.0537], ["Si", 0.833, 0.4996, 0.0539], ["Si", 0.9991, 0.8327, 0.054], ["Si", 0.0007, 0.3343, 0.054], ["C", 0.1667, 0.5, 0.0681], ["C", 0.3333, 0.8333, 0.0681], ["C", 0.1667, 1.0, 0.0681], ["C", 0.3333, 0.3333, 0.0681], ["C", 0.5, 0.6667, 0.0681], ["C", 0.5, 0.1667, 0.0681], ["C", 0.6667, 0.5, 0.0681], ["C", 0.8333, 0.8333, 0.0681], ["C", 0.6667, 1.0, 0.0681], ["C", 0.8333, 0.3333, 0.0681], ["C", 0.0, 0.6667, 0.0681], ["C", 0.0, 0.1667, 0.0681], ["Si", 0.1667, 0.5, 0.1091], ["Si", 0.3333, 0.8333, 0.1091], ["Si", 0.1667, 1.0, 0.1091], ["Si", 0.3333, 0.3333, 0.1091], ["Si", 0.5, 0.6667, 0.1091], ["Si", 0.5, 0.1667, 0.1091], ["Si", 0.6667, 0.5, 0.1091], ["Si", 0.8333, 0.8333, 0.1091], ["Si", 0.6667, 1.0, 0.1091], ["Si", 0.8333, 0.3333, 0.1091], ["Si", 0.0, 0.6667, 0.1091], ["Si", 0.0, 0.1667, 0.1091], ["C", 0.1667, 0.6667, 0.1227], ["C", 0.3333, 0.0, 0.1227], ["C", 0.1667, 0.1667, 0.1227], ["C", 0.3333, 0.5, 0.1227], ["C", 0.5, 0.8333, 0.1227], ["C", 0.5, 0.3333, 0.1227], ["C", 0.6667, 0.6667, 0.1227], ["C", 0.8333, 0.0, 0.1227], ["C", 0.6667, 0.1667, 0.1227], ["C", 0.8333, 0.5, 0.1227], ["C", 0.0, 0.8333, 0.1227], ["C", 0.0, 0.3333, 0.1227], ["Si", 0.1667, 0.6667, 0.1636], ["Si", 0.3333, 0.0, 0.1636], ["Si", 0.1667, 0.1667, 0.1636], ["Si", 0.3333, 0.5, 0.1636], ["Si", 0.5, 0.8333, 0.1636], ["Si", 0.5, 0.3333, 0.1636], ["Si", 0.6667, 0.6667, 0.1636], ["Si", 0.8333, 0.0, 0.1636], ["Si", 0.6667, 0.1667, 0.1636], ["Si", 0.8333, 0.5, 0.1636], ["Si", 0.0, 0.8333, 0.1636], ["Si", 0.0, 0.3333, 0.1636], ["C", 1.0, 0.5, 0.1771], ["C", 0.1667, 0.8333, 0.1771], ["C", 0.0, 0.0, 0.1771], ["C", 0.1667, 0.3333, 0.1771], ["C", 0.3333, 0.6667, 0.1771], ["C", 0.3333, 0.1667, 0.1771], ["C", 0.5, 0.5, 0.1771], ["C", 0.6667, 0.8333, 0.1771], ["C", 0.5, 1.0, 0.1771], ["C", 0.6667, 0.3333, 0.1771], ["C", 0.8333, 0.6667, 0.1771], ["C", 0.8333, 0.1667, 0.1771], ["Si", 1.0, 0.5, 0.2182], ["Si", 0.1667, 0.8333, 0.2182], ["Si", 0.0, 0.0, 0.2182], ["Si", 0.1667, 0.3333, 0.2182], ["Si", 0.3333, 0.6667, 0.2182], ["Si", 0.3333, 0.1667, 0.2182], ["Si", 0.5, 0.5, 0.2182], ["Si", 0.6667, 0.8333, 0.2182], ["Si", 0.5, 1.0, 0.2182], ["Si", 0.6667, 0.3333, 0.2182], ["Si", 0.8333, 0.6667, 0.2182], ["Si", 0.8333, 0.1667, 0.2182], ["C", 0.1667, 0.6667, 0.2318], ["C", 0.3333, 0.0, 0.2318], ["C", 0.1667, 0.1667, 0.2318], ["C", 0.3333, 0.5, 0.2318], ["C", 0.5, 0.8333, 0.2318], ["C", 0.5, 0.3333, 0.2318], ["C", 0.6667, 0.6667, 0.2318], ["C", 0.8333, 0.0, 0.2318], ["C", 0.6667, 0.1667, 0.2318], ["C", 0.8333, 0.5, 0.2318], ["C", 0.0, 0.8333, 0.2318], ["C", 0.0, 0.3333, 0.2318], ["H", 0.1667, 0.6667, 0.255], ["H", 0.3333, 0.0, 0.255], ["H", 0.1667, 0.1667, 0.255], ["H", 0.3333, 0.5, 0.255], ["H", 0.5, 0.8333, 0.255], ["H", 0.5, 0.3333, 0.255], ["H", 0.6667, 0.6667, 0.255], ["H", 0.8333, 0.0, 0.255], ["H", 0.6667, 0.1667, 0.255], ["H", 0.8333, 0.5, 0.255], ["H", 0.0, 0.8333, 0.255], ["H", 0.0, 0.3333, 0.255], ["B", 0.5508, 0.52, 0.8868], ["O", 0.991, 0.613, 0.6723], ["O", 0.0508, 0.734, 0.775], ["O", 0.4663, 0.529, 0.8653], ["O", 0.0919, 0.4346, 0.7662], ["O", 0.5741, 0.2032, 0.8056], ["B", 0.347, 0.031, 0.7059], ["Al", 0.4232, 0.896, 0.6656], ["O", 0.6503, 0.7224, 0.8264], ["Al", 0.3036, 0.5212, 0.8497], ["Al", 0.1103, 0.5965, 0.6966], ["O", 0.3385, 0.9231, 0.8257], ["O", 0.6959, 0.6749, 0.7659], ["B", 0.445, 0.5721, 0.6985], ["O", 0.1791, 0.995, 0.9246], ["O", 0.1498, 0.6964, 0.8416], ["O", 0.069, 0.4203, 0.6917], ["Al", 0.0765, 0.0434, 0.7765], ["Al", 0.8619, 0.6765, 0.7853], ["O", 0.8451, 0.1857, 0.965], ["Al", 0.3953, 0.08, 0.8008], ["O", 0.0056, 0.1724, 0.6821], ["Al", 0.665, 0.5045, 0.9455], ["Al", 0.4351, 0.5862, 0.939], ["Al", 0.3115, 0.329, 0.7985], ["B", 0.5482, 0.7554, 0.8204], ["O", 0.3436, 0.8637, 0.9115], ["B", 0.6315, 0.8452, 0.6901], ["O", 0.0631, 0.6605, 0.9042], ["O", 0.0371, 0.9987, 0.7346], ["O", 0.024, 0.0159, 0.6303], ["Al", 0.8302, 0.5186, 0.6496], ["O", 0.7826, 0.0, 0.7544], ["O", 0.2937, 0.1289, 0.9647], ["O", 0.7598, 0.9954, 0.9207], ["Al", 0.6566, 0.6612, 0.6486], ["O", 0.9916, 0.5194, 0.626], ["Al", 0.8876, 0.1714, 0.9302], ["O", 0.4729, 0.9575, 0.6304], ["O", 0.2921, 0.6965, 0.7731], ["O", 0.8313, 0.485, 0.7719], ["O", 0.7034, 0.3997, 0.7077], ["O", 0.6765, 0.8138, 0.6295], ["O", 0.4943, 0.9814, 0.9646], ["O", 0.8766, 0.2226, 0.7809], ["O", 0.2169, 0.9342, 0.7236], ["O", 0.24, 0.392, 0.8237], ["B", 0.7774, 0.1333, 0.7603], ["Al", 0.2198, 0.8107, 0.755], ["Al", 0.4163, 0.8353, 0.9411], ["O", 0.256, 0.1261, 0.7929], ["B", 0.0202, 0.2865, 0.7737], ["O", 0.262, 0.723, 0.6748], ["B", 0.7735, 0.4879, 0.8847], ["O", 0.5508, 0.5086, 0.7132], ["Al", 0.3198, 0.4861, 0.6445], ["O", 0.6871, 0.1631, 0.7466], ["O", 0.1851, 0.3169, 0.9655], ["O", 0.5589, 0.6961, 0.6801], ["O", 0.0033, 0.5234, 0.9642], ["O", 0.9622, 0.2249, 0.7264], ["O", 0.1896, 0.9092, 0.8663], ["O", 0.1611, 0.8324, 0.6295], ["O", 0.6938, 0.8518, 0.9653], ["Al", 0.611, 0.5424, 0.8352], ["O", 0.4087, 0.7011, 0.8301], ["O", 0.1887, 0.8615, 0.9651], ["Al", 0.2846, 0.5487, 0.7545], ["O", 0.3701, 0.9498, 0.7736], ["O", 0.814, 0.6569, 0.6278], ["O", 0.8619, 0.1667, 0.6291], ["O", 0.288, 0.6241, 0.6278], ["Al", 0.6139, 0.267, 0.7346], ["O", 0.779, 0.4891, 0.9145], ["B", 0.0164, 0.2831, 0.6999], ["O", 0.5098, 0.5144, 0.9651], ["B", 0.6742, 0.881, 0.9372], ["O", 0.3381, 0.9981, 0.6768], ["O", 0.1471, 0.4763, 0.8709], ["O", 0.1676, 0.327, 0.629], ["B", 0.2238, 0.9888, 0.952], ["O", 0.5808, 0.8535, 0.7972], ["O", 0.562, 0.9202, 0.6881], ["Al", 0.1889, 0.9943, 0.6517], ["O", 0.0603, 0.1967, 0.9159], ["O", 0.5613, 0.5367, 0.9154], ["O", 0.6996, 0.3611, 0.6307], ["O", 0.0998, 0.2193, 0.7768], ["O", 0.6521, 0.352, 0.9634], ["O", 0.4908, 0.5212, 0.6287], ["Al", 0.054, 0.5763, 0.8697], ["O", 0.9165, 0.8853, 0.7888], ["Al", 0.1386, 0.6643, 0.6446], ["Al", 0.126, 0.3814, 0.9052], ["B", 0.1074, 0.9638, 0.7132], ["O", 0.6558, 0.4977, 0.8719], ["O", 0.3946, 0.6118, 0.7231], ["O", 0.7674, 0.8945, 0.6997], ["B", 0.2229, 0.8432, 0.8456], ["O", 0.9528, 0.357, 0.9155], ["O", 0.8126, 0.6507, 0.9632], ["O", 0.3723, 0.4585, 0.7679], ["Al", 0.8942, 0.0375, 0.7201], ["O", 0.3447, 0.4674, 0.6802], ["O", 0.4506, 0.1404, 0.7189], ["O", 0.3497, 0.6707, 0.9639], ["O", 0.761, 0.5596, 0.8148], ["O", 0.3106, 0.1415, 0.6303], ["O", 0.0905, 0.9726, 0.6849], ["Al", 0.7364, 0.8506, 0.7794], ["O", 0.7007, 0.551, 0.6719], ["O", 0.4935, 0.3989, 0.8123], ["O", 0.5647, 0.3616, 0.7598], ["O", 0.8659, 0.4805, 0.8666], ["O", 0.0059, 0.0153, 0.9653], ["O", 0.5388, 0.7757, 0.926], ["Al", 0.6531, 0.3833, 0.7948], ["Al", 0.0084, 0.5483, 0.7635], ["Al", 0.9502, 0.5135, 0.9292], ["O", 0.119, 0.6445, 0.7323], ["Al", 0.1881, 0.8588, 0.9026], ["O", 0.2965, 0.4886, 0.916], ["Al", 0.0056, 0.1633, 0.645], ["Al", 0.3906, 0.8251, 0.8002], ["B", 0.6508, 0.4829, 0.6982], ["Al", 0.1417, 0.1576, 0.9457], ["Al", 0.5435, 0.5107, 0.7519]]}, "definitions": "The barrier for holes is the channel's valence edge less the insulator's, and that for electrons is the insulator's conduction edge less the channel's. By our own rule, the glass's valence edge passes over one filled level for every 20 anions, which in oxides usually puts it 0.2 to 0.7 eV under the highest, and with nitrogen can put it further. Its conduction edge passes over up to as many empty levels that are spread over fewer than ten atoms.", "run_times": ["r²SCAN and HSE06 on the channel's crystal (8 atoms): 8 s on 16 vCPUs (Intel Xeon).", "melt, quench and vibrations of the glass with PET-MAD, 6 runs (125 atoms): 1,975 to 2,068 s each on 4 vCPUs (AMD EPYC).", "r²SCAN relaxation of the glass in the DFT code, 6 runs (125 atoms): 173 to 475 s each on 16 vCPUs (AMD EPYC, Intel Xeon).", "levels of the glass in the DFT code, once with HSE06 and twice with dielectric-dependent PBE0, 6 runs (125 atoms): 209 to 806 s each on 16 vCPUs (AMD EPYC).", "melt and quench of the insulator on the channel with PET-MAD, 10 runs (295 atoms): 1,276 to 2,030 s each on 16 vCPUs (AMD EPYC).", "r²SCAN relaxation of the stack in the DFT code, 10 runs (391 atoms): 127 to 866 s each on 16 vCPUs (AMD EPYC, Intel Xeon)."]}